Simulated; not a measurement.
{"formula": "SnSiO3", "space_group": "P2/c", "property": "elastic stiffness", "method": {"name": "r²SCAN, from the stresses under strains of about 1% with the atoms relaxed, at 0 K", "program": "dft", "known_error": "In our tests of r²SCAN on semiconductors and insulators without moments, the bulk modulus was typically 6% from the measured one (167 crystals), and the shear modulus 4%, mostly too high (57)."}, "notes": ["The constants are the independent ones, in Voigt's notation, with x along a and y in the plane of a and b.", "The first three moduli are a polycrystal's, as Hill's means of Reuss's and Voigt's bounds, and they give the sound speeds and the Debye temperature. The hydrostatic bulk modulus is a single crystal's, in the limit of zero pressure. The minimum conductivity is Cahill's estimate of what vibrations alone would carry in the same solid fully disordered, at high temperature, and isn't the crystal's.", "An elastically stable crystal can still have unstable vibrations.", "The values leave out spin–orbit coupling.", "The remaining notes are on the crystal's structure and ground state.", "The gap in r²SCAN is typically 20 to 30% too narrow, by our tests."], "values": {"bulk_modulus_GPa": 44.4, "shear_modulus_GPa": 33.6, "young_modulus_GPa": 80.6, "poisson_ratio": 0.2, "elastically_stable": true, "elastic_constants_GPa": {"C11": 63.7, "C12": 17.2, "C13": 27.2, "C22": 117, "C23": 19.5, "C33": 104, "C44": 37.3, "C55": 37.2, "C66": 25.6, "C15": 4.1, "C25": 1.1, "C35": 5.0, "C46": -1.2}, "density_g_per_cm3": 4.35, "hydrostatic_bulk_modulus_GPa": 43.0, "bulk_modulus_bounds_GPa": [43.0, 45.9], "shear_modulus_bounds_GPa": [32.5, 34.8], "universal_anisotropy_index": 0.42, "bulk_over_shear_modulus": 1.32, "young_moduli_along_x_y_z_GPa": [55.1, 111, 91.3], "linear_compressibilities_along_x_y_z_per_TPa": [11.9, 5.9, 5.47], "longitudinal_sound_speed_km_per_s": 4.53, "transverse_sound_speed_km_per_s": 2.78, "mean_sound_speed_km_per_s": 3.07, "debye_temperature_K": 372, "minimum_lattice_thermal_conductivity_W_per_m_K": 0.93}, "structure": {"cell": {"a": 11.492, "b": 6.965, "c": 13.044, "beta": 121.28}, "sites": [["Sn", "4g", 0.1314, 0.4574, 0.1754], ["Sn", "4g", 0.2191, 0.1782, 0.8918], ["Sn", "4g", 0.4254, 0.1276, 0.3305], ["Si", "4g", 0.1443, 0.0936, 0.5994], ["Si", "4g", 0.2542, 0.3205, 0.4525], ["Si", "4g", 0.4607, 0.3705, 0.843], ["O", "2a", 0, 0, 0], ["O", "2f", 0.5, 0.724, 0.25], ["O", "4g", 0.1257, 0.2273, 0.6944], ["O", "4g", 0.1527, 0.4677, 0.3476], ["O", "4g", 0.188, 0.2468, 0.5296], ["O", "4g", 0.253, 0.0732, 0.1667], ["O", "4g", 0.2862, 0.1359, 0.3946], ["O", "4g", 0.3563, 0.4505, 0.2824], ["O", "4g", 0.3943, 0.4402, 0.541], ["O", "4g", 0.3967, 0.1991, 0.8823]], "relaxed_in": "r²SCAN", "starting_structure": "a calculated one from the Materials Project"}, "ground_state": {"method": "r²SCAN", "program": "dft", "energy_above_hull_meV_per_atom": 38, "magnetic_order": "none"}, "run_times": {"this_property": ["r²SCAN relaxation in a fixed cell for the elastic constants, 9 runs (60 atoms, 24 k-points): from 34 s (4 steps) to 86 s (7 steps) on 16 vCPUs (AMD EPYC), summing to 8.7 min."]}}